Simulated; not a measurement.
{"formula": "K4Zr5O12", "space_group": "P-3m1", "property": "orbital make-up of the electronic states", "method": {"name": "r²SCAN, with Löwdin's projections of the states", "program": "our DFT code", "known_error": "In our tests on 61 crystals, our DFT code and VASP agreed within 0.05 eV on a centre and 1 point on a share nine times in ten, but another choice of orbitals often changes a share by 10 to 60% of itself, and typically moves a centre by 0.1 eV, or by 0.3 for an early metal's d and 0.7 for a metal's p."}, "notes": ["Our DFT code projects the states on free atoms' orbitals, made orthogonal by Löwdin's method, and our own script averages over energy, so counts and shares are approximate.", "A shell's centre is the mean energy of the middle 80% of its filled states, over all its element's atoms, and its marks are the means around their 10% and 90% points. Its count includes its share of the bonds, so a formally empty shell has one too.", "What a shell has below the lowest energy that is counted, as in the 2s bands of N, O and F, is left out, so its count can be short.", "Energies are from the valence-band top, and states are counted down to −12 eV, or −17 for K 3p. A shell may have gaps between its marks, so its centre is a mean and needn't be a level. Weight in a distant band can pull a mark far out, and the centre too.", "The shares of the highest filled and the lowest empty state are means over any states that are degenerate with them. Those within 0.3 eV can differ, since a flatter band nearby can outweigh that state.", "The rest of the states lies in shells that aren't named, such as most elements' outer s, or in no orbital, as between the atoms. Most metals' empty p shells aren't projected on, so their neighbours' counts and shares take in part of that weight.", "The remaining notes are on the crystal's structure and ground state.", "The gap in r²SCAN is typically 20 to 30% too narrow, by our tests."], "values": {"filled_shells": {"K 3p": {"electrons_per_atom": 6.0, "centre_eV": -11.9, "lower_mark_eV": -12.2, "upper_mark_eV": -11.7}, "Zr 4d": {"electrons_per_atom": 1.8, "centre_eV": -2.95, "lower_mark_eV": -4.1, "upper_mark_eV": -1.5}, "O 2p": {"electrons_per_atom": 5.0, "centre_eV": -2.03, "lower_mark_eV": -3.8, "upper_mark_eV": -0.6}}, "shares_within_0.3_eV_of_the_valence_band_top_percent": {"O 2p": 97, "Zr 4d": 1, "the rest": 2}, "shares_within_0.3_eV_of_the_conduction_band_bottom_percent": {"Zr 4d": 62, "O 2p": 15, "the rest": 23}, "shares_of_the_highest_filled_state_percent": {"O 2p": 99, "the rest": 1}, "shares_of_the_lowest_empty_state_percent": {"Zr 4d": 53, "O 2p": 14, "the rest": 33}}, "structure": {"cell": {"a": 5.829, "c": 10.462}, "sites": [["K", "2c", 0, 0, 0.3213], ["K", "2d", "1/3", "2/3", 0.1127], ["Zr", "1a", 0, 0, 0], ["Zr", "2d", "1/3", "2/3", 0.4759], ["Zr", "2d", "1/3", "2/3", 0.7836], ["O", "6i", 0.165, 0.835, 0.8785], ["O", "6i", 0.4905, 0.5095, 0.6226]], "relaxed_in": "r²SCAN", "starting_structure": "a measured one from the Crystallography Open Database"}, "ground_state": {"method": "r²SCAN", "program": "our DFT code", "energy_above_hull_meV_per_atom": 0, "magnetic_order": "none"}, "notes_on_the_results": {"notes": ["The highest energy at which K 3p holds most of the states is −11.63 eV, and the next band begins 7.15 eV above that."]}, "run_times": {"this_property": ["Our DFT code, r²SCAN single point with density of states (21 atoms, 75 k-points, 726-point k-mesh for the density of states): 20 s on 16 vCPUs (AMD EPYC)."]}}